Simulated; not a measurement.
{"formula": "SrNi2Pt3", "space_group": "P6/mmm", "property": "Bader charges", "method": {"name": "r²SCAN, with Bader's analysis of the density", "program": "our DFT code", "known_error": "In our tests on over 100 crystals, our DFT code's and VASP's mean charges of an element differed by 0.01 e in the median, and by about 0.3 e at most, in perchlorates, where our DFT code's match a calculation with all the electrons."}, "notes": ["A Bader charge is not an oxidation state: in a salt it's usually smaller, and in an alloy it also counts how the atoms share the space.", "Our own script averages the atoms' charges, and gives any maximum of the density on a bond between two like atoms of a non-metal or metalloid to those atoms.", "Electrons between the atoms, as in an electride, count as an atom's unless the density has a maximum there.", "The values leave out spin–orbit coupling."], "caution": "The crystal's structure or ground state is in some doubt; see the notes after the results.", "structure": {"cell": {"a": 5.394, "c": 4.026}, "sites": [["Sr", "1a", 0, 0, 0], ["Ni", "2c", "1/3", "2/3", 0], ["Pt", "3g", 0.5, 0, 0.5]], "relaxed_in": "r²SCAN", "starting_structure": "a calculated one from the Alexandria database"}, "values": {"mean_charges_e": {"Sr": 1.44, "Ni": 0.2, "Pt": -0.61}, "mean_basin_volumes_Å3": {"Sr": 16.8, "Ni": 12.0, "Pt": 20.2}}, "ground_state": {"method": "r²SCAN", "program": "our DFT code", "energy_above_hull_meV_per_atom": 23, "magnetic_order": "antiferromagnetic"}, "notes_on_the_results": {"notes": ["The remaining notes are on the crystal's structure and ground state.", "Only some starts reach its moments, and DFT often gives such a metal moments that the real one lacks, so this one's may not be real."]}, "run_times": {"this_property": ["Our DFT code, r²SCAN single point with Bader charges (12 atoms, 486 k-points, spin-polarised): 23 s on 16 vCPUs (AMD EPYC)."]}}